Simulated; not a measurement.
{"formula": "Na4SrAs2", "space_group": "R-3m", "property": "relaxed structure and formation energy", "method": {"name": "r²SCAN+rVV10", "program": "dft"}, "notes": ["A learned potential took the relaxation's first steps, and DFT finished it. No distortion of lower symmetry was looked for, except any that an order of spins or orbitals brings, so the crystal may be unstable against one.", "The hull is built from a list of measured and predicted phases of these elements, in the same method. Most of those were relaxed by a learned potential and then loosely by DFT, which in a few left the potential's cell as it was.", "A label such as Na1 counts that element's sites, in the structure's order.", "The formation energy is relative to bcc Na, fcc Sr (ferromagnetic in r²SCAN+rVV10, unlike the real metal; the moments lower that metal by about 8 meV per Sr atom) and grey As.", "Our list of phases has no other structure of this formula, so none was compared."], "caution": "Some of these results are doubtful; see the notes after them.", "structure": {"cell": {"a": 4.93, "c": 24.977}, "sites": [["Na", "6c", 0, 0, 0.1381], ["Na", "6c", 0, 0, 0.4099], ["Sr", "3a", 0, 0, 0], ["As", "6c", 0, 0, 0.258]], "relaxed_in": "r²SCAN+rVV10", "before_relaxation": {"source": "a calculated one from the Alexandria database", "space_group": "R-3m", "cell": {"a": 4.996, "c": 25.385}, "sites": [["Na", "6c", 0, 0, 0.1386], ["Na", "6c", 0, 0, 0.4116], ["Sr", "3a", 0, 0, 0], ["As", "6c", 0, 0, 0.2583]]}}, "values": {"formation_energy_eV_per_atom": -0.733, "energy_above_hull_meV_per_atom": 38, "cohesive_energy_eV_per_atom": 2.53, "band_gap_eV": 1.05, "gap_is_direct": false, "least_direct_gap_eV": 1.07, "density_g_per_cm3": 3.12, "volume_Å3_per_atom": 25.03, "magnetic_order": "none", "dimensions_of_bonding": 3, "is_polar": false, "nearest_neighbours_Å": {"Na–As": 2.85, "Sr–As": 3.41}, "neighbours": {"Na1": "4 As (1 at 2.99 and 3 at 3.25 Å) and 6 Na (3 at 3.18 and 3 at 3.24 Å) [NaAs₄ tetrahedron, angles 99 to 119°]", "Na2": "3 As at 2.85 Å [NaAs₃ trigonal plane]", "Sr": "6 As at 3.41 Å and 8 Na (6 at 3.43 and 2 at 3.45 Å) [SrAs₆ octahedron]", "As": "7 Na (3 at 2.85, 1 at 2.99 and 3 at 3.25 Å) and 3 Sr at 3.41 Å"}, "lowest_mixture_of_other_formulas": [{"formula": "Na3As", "space_group": "P6_3/mmc", "share_of_atoms": 0.571, "formation_energy_eV_per_atom": -0.544, "structure_is_from": "the Materials Project"}, {"formula": "NaSrAs", "space_group": "P-62m", "share_of_atoms": 0.429, "formation_energy_eV_per_atom": -1.074, "structure_is_from": "the Materials Project"}], "energy_above_that_mixture_meV_per_atom": 38}, "notes_on_the_results": {"notes": ["Through its 4 As, Na1 shares a face with 1 Sr, edges with 6 Na, and corners with 12 Na (Na–As–Na 89 to 151°) and 9 Sr. Through its 3 As, Na2 shares edges with 3 Na and 3 Sr, and corners with 12 Na (Na–As–Na 89 to 151°) and 3 Sr. Through its 6 As, Sr shares faces with 2 Na, edges with 6 Na and 6 Sr, and corners with 24 Na.", "The relaxed crystal is itself among the listed phases, one from Alexandria.", "No moments survive from a start with parallel spins.", "The band gap is indirect, from a point near k = (0.05, 0.05, 0) to Γ. At their nearest, the two edges' k-points lie 0.13 Å⁻¹ apart. The least direct gap lies at Γ. Here k is in the reciprocal axes of the conventional cell.", "At its size, the gap in r²SCAN+rVV10 is typically 20 to 40% too narrow, by our tests, and can be under half the real one."], "on_the_method": {"known_error": "On compounds with a large volume per atom in our tests, it missed measured formation enthalpies by 0.06 eV per atom and volumes by 1.7% on average. Its competing phases and elements may have used any of our builds. Put on one zero, their energies agreed within 0.13 meV per atom in nine of ten, but about one magnetic run in fifty ended in another state."}}, "run_times": {"relaxation_and_ground_state": ["The learned potential PET-MAD, first guess at the structure, which DFT may not use (7 atoms): 11 s on 4 vCPUs (Intel Xeon).", "r²SCAN+rVV10 single point, 2 runs (7 atoms): 11 s (50 k-points, spin-polarised) and 12 s (256 k-points) on 4 vCPUs (Intel Xeon).", "r²SCAN+rVV10 relaxation (7 atoms, 50 k-points, 5 steps): 10 s on 4 vCPUs (Intel Xeon).", "r²SCAN+rVV10 single point with band energies, 2 runs (7 atoms, 64 k-points): 11 s (bands at 18 k-points) and 15 s (bands at 56 k-points) on 4 vCPUs (Intel Xeon).", "Together these used 4.7 vCPU-minutes."]}}